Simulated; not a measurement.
{"formula": "KBH4", "space_group": "P4_2/nmc", "property": "large polarons", "method": {"name": "r²SCAN, by Fröhlich's model and Feynman's solution of it, from the band masses, the Born charges and the vibrations at Γ", "program": "dft", "known_error": "In our tests on six simple semiconductors and halides, the electrons' coupling lay within 20% of the value that follows from measurements in five (listed by Devreese, arXiv:cond-mat/0004497) and was half of it in CuCl (whose measured phonon we took from memory), and holes, edges of d or f bands and compounds of Pb, Bi or Po weren't tested."}, "notes": ["Masses are in electron masses, at the polar phonons' energy from each band edge, and α is the Fröhlich coupling. The model leaves out short-range forces, which can trap a carrier whatever its α.", "Here k is in the reciprocal vectors of the cell that is given.", "The remaining notes are on the crystal's structure and ground state.", "The gap in r²SCAN is typically 20 to 30% too narrow, by our tests."], "caution": "Some of these results are doubtful; see the notes after them.", "values": {"electron_frohlich_coupling": null, "electron_polaron_binding_meV": null, "electron_polaron_mass_m_e": null, "hole_frohlich_coupling": 6.82, "hole_polaron_binding_meV": null, "hole_polaron_mass_m_e": null, "mean_longitudinal_polar_phonon_meV": 39}, "structure": {"origin_choice": 2, "cell": {"a": 4.676, "c": 6.555}, "sites": [["K", "2a", 0.75, 0.25, 0.75], ["B", "2b", 0.75, 0.25, 0.25], ["H", "8g", 0.25, 0.5362, 0.6423]], "relaxed_in": "r²SCAN", "starting_structure": "a measured one, of the deuterated compound, from the Crystallography Open Database"}, "ground_state": {"method": "r²SCAN", "program": "dft", "energy_above_hull_meV_per_atom": 0, "magnetic_order": "none"}, "notes_on_the_results": {"notes": ["ε∞ is 2.28 and ε₀ is 4.45, and 1/ε∞ − 1/ε₀, as a mean over directions, is 0.214. The longitudinal polar modes that screen most lie at about 33 meV.", "Electrons, at M: the conductivity mass is 0.70, and α uses ⟨√m⟩² = 0.77, over 2 bands. Summed over the polar modes, α is 3.65, and with a mean phonon of 39 meV the length √(ħ/2mω) is 11.2 Å. The polaron is bound by 152 meV, and its mass is 1.8. The bands' mixing, which is left out, would make the polaron heavier. By direction and band, the masses run from about 0.47 to 2.7 or more, so one mass stands for them only roughly. None of these numbers for the electrons counts as a value, since in r²SCAN another valley at a point near k = (0, 0, 0.19), or a flat stretch of the band, lies within 0.05 eV of their edge, and the model leaves that out.", "Holes, at Γ: the conductivity mass is 2.6, and α uses ⟨√m⟩² = 2.7, over 2 bands. Summed over the polar modes, α is 6.82, and with a mean phonon of 40 meV the length √(ħ/2mω) is 5.9 Å. The polaron is bound by 311 meV, and its mass is 100. With the band's anisotropy, the coupling is taken to add to the polaron's mass as α = 8.27 would in a round band. The bands' mixing, which is left out, would make the polaron heavier. By direction and band, the masses run from about 0.73 to 10 or more, so one mass stands for them only roughly. The polaron's binding and mass count as no value, since so strongly coupled a carrier may well trap itself and hop, which a large polaron's model doesn't describe."]}, "run_times": {"this_property": ["r²SCAN DFPT Γ-point phonons, permittivity and Born charges with their ground state (12 atoms, 64 k-points, further k-points of its own for the field's response): 12 s on 16 vCPUs (AMD EPYC).", "r²SCAN single point with band energies, 4 runs (12 atoms, 64 k-points): from 5 s (bands at 6 k-points) to 7 s (bands at 49 k-points) on 4 vCPUs (AMD EPYC), summing to 23 s.", "Together these used 4.7 vCPU-minutes."]}}